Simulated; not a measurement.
{"formula": "Ca3SbP", "space_group": "Pnma", "property": "phonon spectrum", "method": {"name": "harmonic phonons by finite displacements in r²SCAN+rVV10", "program": "The DFT code for the forces and phonopy 4.13 for the interpolation, with our own scripts for the force constants and sums", "known_error": "In our tests of r²SCAN on insulators without moments, the highest optical frequency at Γ, without any longitudinal shift, was typically 1.3% from the measured one (91 crystals) and the entropy at 298 K 1.2% (62), with nine in ten within about 6 and 4%, but one soft polar mode was 30% too low."}, "notes": ["The force constants are from frozen waves at 8 distinct wavevectors, on a superlattice that is at least 14 Å across.", "The LO–TO splitting is from Born charges and ε∞ found by perturbation theory with r²SCAN.", "The optical frequencies at Γ are without the shift of the longitudinal modes.", "The sums over the modes are given whether or not the crystal survives to each temperature, and leave out anharmonicity and thermal expansion.", "An instability between the calculated wavevectors could be missed, as could a weak one to a uniform strain.", "The Debye temperature is that of a Debye spectrum with the same mean frequency, and can lie far from the usual one, which rests on the sound waves.", "The dispersion's lines are in the reciprocal axes of the conventional cell, and run from Γ up to the wave that doubles the primitive cell. A point with * is interpolated, which is least sure for the lowest branches, and can make a real mode imaginary. At ζ = 0 the longitudinal modes have their shift for that direction.", "Wavevectors q are in the reciprocal axes of the conventional cell.", "The values leave out spin–orbit coupling.", "The remaining notes are on the crystal's structure and ground state.", "The gap in r²SCAN+rVV10 is typically 20 to 30% too narrow, by our tests."], "structure": {"cell": {"a": 7.785, "b": 10.532, "c": 7.404}, "sites": [["Ca", "4c", 0.047, 0.25, 0.1109], ["Ca", "8d", 0.1965, 0.056, 0.6935], ["Sb", "4c", 0.4332, 0.25, 0.9813], ["P", "4a", 0, 0, 0]], "relaxed_in": "r²SCAN+rVV10", "starting_structure": "a calculated one from the Alexandria database"}, "values": {"has_imaginary_modes": false, "highest_frequency_cm-1": 345, "optical_frequencies_at_gamma_cm-1": [42, 62, 63, 68, 68, 69, 72, 72, 72, 81, 83, 92, 99, 106, 106, 107, 109, 110, 113, 117, 117, 118, 120, 132, 140, 145, 147, 154, 164, 166, 171, 173, 173, 173, 175, 179, 179, 189, 202, 204, 209, 213, 245, 257, 262, 264, 265, 266, 272, 285, 287, 288, 293, 293, 309, 312, 314], "highest_longitudinal_frequency_at_gamma_cm-1": 345, "frequencies_at_zone_boundary_cm-1": {"q = (0, 1/2, 0)": [36, 36, 44, 44, 51, 51, 65, 65, 70, 70, 77, 77, 87, 87, 92, 92, 102, 102, 115, 115, 115, 115, 118, 118, 131, 131, 138, 138, 158, 158, 161, 161, 166, 166, 175, 175, 179, 179, 187, 187, 193, 193, 202, 202, 204, 204, 251, 251, 265, 265, 267, 267, 291, 291, 294, 294, 309, 309, 332, 332], "q = (1/2, 0, 1/2)": [37, 37, 42, 42, 59, 59, 60, 60, 68, 68, 69, 69, 84, 84, 86, 86, 97, 97, 113, 113, 115, 115, 120, 120, 124, 124, 139, 139, 146, 146, 160, 160, 162, 162, 162, 162, 173, 173, 186, 186, 207, 207, 212, 212, 238, 238, 260, 260, 267, 267, 268, 268, 291, 291, 294, 294, 302, 302, 313, 313], "q = (0, 1/2, 1/2)": [38, 38, 42, 42, 52, 52, 63, 63, 72, 72, 73, 73, 86, 86, 95, 95, 100, 100, 110, 110, 118, 118, 125, 125, 146, 146, 148, 148, 156, 156, 156, 156, 171, 171, 172, 172, 177, 177, 179, 179, 187, 187, 198, 198, 213, 213, 216, 216, 273, 273, 278, 278, 294, 294, 296, 296, 316, 316, 316, 316], "q = (1/2, 1/2, 0)": [40, 40, 40, 40, 58, 58, 58, 58, 74, 74, 74, 74, 86, 86, 86, 86, 110, 110, 110, 110, 126, 126, 126, 126, 145, 145, 145, 145, 154, 154, 154, 154, 177, 177, 177, 177, 181, 181, 181, 181, 190, 190, 190, 190, 211, 211, 211, 211, 279, 279, 279, 279, 290, 290, 290, 290, 319, 319, 319, 319], "q = (0, 0, 1/2)": [42, 42, 43, 43, 55, 55, 57, 57, 64, 64, 77, 77, 84, 84, 91, 91, 101, 101, 112, 112, 117, 117, 123, 123, 134, 134, 142, 142, 158, 158, 160, 160, 169, 169, 172, 172, 174, 174, 184, 184, 190, 190, 196, 196, 210, 210, 243, 243, 271, 271, 277, 277, 293, 293, 298, 298, 312, 312, 312, 312], "q = (1/2, 1/2, 1/2)": [44, 44, 44, 44, 54, 54, 54, 54, 66, 66, 66, 66, 85, 85, 85, 85, 109, 109, 109, 109, 116, 116, 116, 116, 140, 140, 140, 140, 150, 150, 150, 150, 171, 171, 171, 171, 183, 183, 183, 183, 197, 197, 197, 197, 240, 240, 240, 240, 271, 271, 271, 271, 293, 293, 293, 293, 310, 310, 310, 310], "q = (1/2, 0, 0)": [48, 48, 53, 53, 56, 56, 59, 59, 65, 65, 68, 68, 78, 78, 94, 94, 97, 97, 120, 120, 124, 124, 124, 124, 134, 134, 139, 139, 156, 156, 159, 159, 163, 163, 178, 178, 178, 178, 181, 181, 191, 191, 198, 198, 206, 206, 241, 241, 279, 279, 281, 281, 283, 283, 295, 295, 314, 314, 316, 316]}, "dispersion_cm-1": {"(ζ, 0, 0)": {"ζ = 0": [0, 0, 0, 42, 62, 63, 67, 69, 72, 72, 72, 73, 81, 83, 93, 99, 106, 106, 107, 110, 113, 115, 117, 118, 119, 120, 132, 140, 145, 147, 154, 164, 166, 171, 173, 173, 173, 179, 179, 189, 193, 202, 204, 209, 213, 245, 257, 262, 264, 265, 267, 272, 285, 288, 293, 293, 301, 311, 314, 334], "ζ = 1/4*": [30, 30, 46, 47, 58, 62, 63, 64, 64, 70, 73, 75, 80, 83, 87, 96, 99, 100, 101, 115, 117, 117, 124, 124, 127, 129, 142, 142, 149, 149, 154, 163, 168, 168, 171, 172, 177, 180, 181, 191, 193, 193, 201, 202, 204, 234, 242, 248, 270, 273, 274, 281, 289, 291, 294, 294, 297, 312, 314, 329], "ζ = 1/2": [48, 48, 53, 53, 56, 56, 59, 59, 65, 65, 68, 68, 78, 78, 94, 94, 97, 97, 120, 120, 124, 124, 124, 124, 134, 134, 139, 139, 156, 156, 159, 159, 163, 163, 178, 178, 178, 178, 181, 181, 191, 191, 198, 198, 206, 206, 241, 241, 279, 279, 281, 281, 283, 283, 295, 295, 314, 314, 316, 316]}, "(0, ζ, 0)": {"ζ = 0": [0, 0, 0, 42, 63, 67, 68, 69, 72, 72, 72, 81, 83, 85, 93, 99, 106, 106, 109, 110, 113, 113, 117, 117, 118, 120, 132, 143, 145, 147, 154, 164, 171, 173, 173, 173, 175, 179, 179, 179, 189, 202, 204, 209, 213, 245, 257, 262, 264, 266, 267, 272, 285, 287, 291, 293, 293, 309, 311, 345], "ζ = 1/4*": [20, 23, 36, 43, 54, 60, 65, 67, 67, 75, 77, 82, 84, 86, 86, 98, 103, 106, 111, 112, 113, 116, 117, 118, 126, 129, 132, 142, 145, 149, 157, 170, 170, 170, 170, 174, 177, 177, 182, 186, 188, 202, 203, 203, 207, 228, 252, 257, 265, 265, 267, 267, 289, 291, 293, 294, 298, 312, 318, 341], "ζ = 1/2": [36, 36, 44, 44, 51, 51, 65, 65, 70, 70, 77, 77, 87, 87, 92, 92, 102, 102, 115, 115, 115, 115, 118, 118, 131, 131, 138, 138, 158, 158, 161, 161, 166, 166, 175, 175, 179, 179, 187, 187, 193, 193, 202, 202, 204, 204, 251, 251, 265, 265, 267, 267, 291, 291, 294, 294, 309, 309, 332, 332]}, "(0, 0, ζ)": {"ζ = 0": [0, 0, 0, 42, 62, 63, 67, 68, 69, 72, 72, 72, 81, 83, 99, 106, 106, 107, 108, 109, 110, 113, 117, 117, 118, 120, 132, 140, 147, 147, 154, 164, 166, 171, 173, 173, 175, 179, 179, 189, 190, 202, 204, 209, 213, 245, 257, 262, 264, 265, 266, 272, 285, 287, 288, 293, 309, 311, 314, 331], "ζ = 1/4*": [26, 31, 46, 49, 53, 56, 60, 61, 68, 69, 73, 75, 80, 83, 92, 95, 101, 109, 109, 112, 113, 114, 117, 122, 124, 133, 138, 144, 145, 152, 160, 160, 168, 170, 172, 172, 175, 178, 186, 190, 191, 192, 200, 203, 203, 239, 243, 249, 262, 268, 281, 282, 287, 289, 291, 297, 304, 312, 313, 326], "ζ = 1/2": [42, 42, 43, 43, 55, 55, 57, 57, 64, 64, 77, 77, 84, 84, 91, 91, 101, 101, 112, 112, 117, 117, 123, 123, 134, 134, 142, 142, 158, 158, 160, 160, 169, 169, 172, 172, 174, 174, 184, 184, 190, 190, 196, 196, 210, 210, 243, 243, 271, 271, 277, 277, 293, 293, 298, 298, 312, 312, 312, 312]}}, "density_of_states": {"bin_width_cm-1": 20, "percent_of_modes": [0, 2, 10, 9, 8, 8, 8, 7, 11, 9, 3, 3, 2, 5, 8, 6, 1, 0]}, "mean_frequency_cm-1": 162, "mean_frequency_by_element_cm-1": {"Ca": 160, "Sb": 86, "P": 245}, "debye_temperature_of_the_mean_frequency_K": 311, "widest_gap_cm-1": 0, "zero_point_energy_meV_per_atom": 30.2, "vibrational_free_energy_meV_per_atom": {"50 K": 29, "100 K": 25, "200 K": 3, "298 K": -29, "600 K": -170, "1000 K": -416}, "vibrational_entropy_J_per_K_mol_atoms": {"50 K": 4.8, "100 K": 13.3, "200 K": 26.7, "298 K": 35.7, "600 K": 52.6, "1000 K": 65.2}, "isochoric_heat_capacity_J_per_K_mol_atoms": {"50 K": 8.3, "100 K": 16.1, "200 K": 21.9, "298 K": 23.4, "600 K": 24.6, "1000 K": 24.8}, "isochoric_specific_heat_at_298_K_J_per_g_K": 0.429, "mean_on_site_force_constant_N_per_m": {"Ca": 72, "Sb": 66, "P": 119}, "rms_displacement_along_one_axis_at_298_K_Å": {"Ca": 0.129, "Sb": 0.122, "P": 0.098}, "rms_displacement_along_one_axis_at_0_K_Å": {"Ca": 0.058, "Sb": 0.045, "P": 0.052}, "rms_displacement_by_axis_at_298_K_Å": {"Ca": {"a": 0.122, "b": 0.134, "c": 0.131}, "Sb": {"a": 0.111, "b": 0.132, "c": 0.124}, "P": {"a": 0.094, "b": 0.1, "c": 0.1}}}, "ground_state": {"method": "r²SCAN+rVV10", "program": "dft", "energy_above_hull_meV_per_atom": 0, "magnetic_order": "none"}, "notes_on_the_results": {"notes": ["The zone's boundary is listed only where a wave doubles the cell. The softest mode there has 50% of its kinetic energy on Sb and 43% on Ca, and moves the atoms mostly along c.", "The spectrum has no gap wider than 6 cm⁻¹."]}, "run_times": {"this_property": ["r²SCAN+rVV10 single point, 81 runs: from 14 s (20 atoms, 64 k-points) to 60 s (40 atoms, 32 k-points) on 16 vCPUs (AMD EPYC), summing to 55 min.", "r²SCAN DFPT permittivity and Born charges with their ground state (20 atoms, 36 k-points, further k-points of its own for the field's response): 74 s on 16 vCPUs (AMD EPYC).", "phonopy, phonon spectrum and thermal properties from given force constants (20 atoms): 3 s on 4 vCPUs (AMD EPYC).", "phonopy, phonon density of states from given force constants (20 atoms): 2 s on 4 vCPUs (AMD EPYC).", "phonopy, phonon dispersion from given force constants (20 atoms): 2 s on 4 vCPUs (AMD EPYC).", "Together these used 15 vCPU-hours."]}}